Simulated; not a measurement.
{"formula": "Sr4Mn3O10", "space_group": "Cmce", "property": "dielectric response", "method": {"name": "r²SCAN+U (U = 1.7 eV on Mn) finite displacements for the vibrations and the Born charges, by forces and Berry phases, and HSE06 perturbation theory for the electronic permittivity, at 0 K, in its magnetic order", "program": "dft", "known_error": "In our tests of this method on magnetic insulators in which HSE06 gave a value, most of them with a U, the electronic permittivity was typically 5% from the measured one (12 crystals, whose mean errors reached 10%), and the static one typically 7% (15, many measured at room temperature, whose mean errors reached 21%)."}, "notes": ["Perturbation theory here doesn't take r²SCAN with spin, so the electronic permittivity is HSE06's, on the same structure.", "The indices and the reflectance, at normal incidence, hold well below the gap and above the vibrations, and the polarisability is by Clausius and Mossotti's relation. A single permittivity is a mean over directions, and the single index and the reflectance follow from the mean electronic permittivity. The principal indices are listed lowest first, and the birefringence is their spread.", "Tensors have x along a and y in the plane of a and b, and a Born tensor is that of the atom at its site's listed position, with a row for each direction of the field. An element's sites are numbered in the structure's order.", "The listed frequencies are harmonic, at Γ and transverse, with each degenerate set given once. Stability away from Γ wasn't calculated.", "The remaining notes are on the crystal's structure and ground state.", "In our tests on oxides, the gap in r²SCAN with a U missed measured ones by 0.5 eV on average, and was about as often too wide as too narrow.", "r²SCAN+U can choose the wrong magnetic order, or give one to a crystal that really has none."], "caution": "The crystal's structure or ground state is in some doubt; see the notes after the results.", "structure": {"cell": {"a": 5.477, "b": 12.416, "c": 12.588}, "sites": [["Sr", "8f", 0, 0.0319, 0.358], ["Sr", "8f", 0, 0.2389, 0.1144], ["Mn", "4a", 0, 0, 0], ["Mn", "8f", 0, 0.1297, 0.8477], ["O", "8e", 0.25, 0.3825, 0.25], ["O", "8f", 0, 0.0364, 0.1461], ["O", "8f", 0, 0.2258, 0.3457], ["O", "16g", 0.2285, 0.1087, 0.9634]], "relaxed_in": "r²SCAN+U (U = 1.7 eV on Mn)", "starting_structure": "a measured one from the Crystallography Open Database"}, "values": {"static_permittivity": 20.3, "electronic_permittivity": 4.54, "ionic_permittivity": 15.8, "refractive_index": 2.13, "principal_refractive_indices": [2.059, 2.124, 2.205], "birefringence": 0.146, "reflectance_below_the_gap": 0.13, "electronic_polarisability_Å3_per_formula_unit": 27.6, "static_permittivity_tensor": [[16.4, 0, 0], [0, 14.8, 0], [0, 0, 29.7]], "electronic_permittivity_tensor": [[4.24, 0, 0], [0, 4.51, 0], [0, 0, 4.86]], "born_charges_e": [{"site": "Sr1", "mean": 2.73, "tensor": [[2.82, 0, 0], [0, 2.76, 0.03], [0, 0.3, 2.61]]}, {"site": "Sr2", "mean": 2.66, "tensor": [[2.58, 0, 0], [0, 3.04, 0.7], [0, 0.48, 2.37]]}, {"site": "Mn1", "mean": 3.29, "tensor": [[1.95, 0, 0], [0, 3.37, -0.81], [0, -2.12, 4.57]]}, {"site": "Mn2", "mean": 4.26, "tensor": [[4.19, 0, 0], [0, 3.65, -0.53], [0, -0.75, 4.94]]}, {"site": "O1", "mean": -2.6, "tensor": [[-3.39, 0, 1.89], [0, -1.11, 0], [2.07, 0, -3.29]]}, {"site": "O2", "mean": -2.27, "tensor": [[-1.32, 0, 0], [0, -2.55, -0.24], [0, 0.14, -2.93]]}, {"site": "O3", "mean": -2.21, "tensor": [[-1.55, 0, 0], [0, -3.65, 0.07], [0, -0.03, -1.44]]}, {"site": "O4", "mean": -2.11, "tensor": [[-2.16, -0.36, -0.3], [-0.5, -1.91, 0.23], [-0.18, 0.85, -2.27]]}], "infrared_active_frequencies_cm-1": [68, 76, 86, 106, 115, 116, 122, 145, 162, 164, 178, 181, 185, 207, 224, 253, 270, 281, 306, 310, 342, 358, 375, 401, 415, 428, 431, 432, 448, 480, 481, 522, 543, 560, 620, 620, 640, 655, 680, 680, 804], "permittivity_that_each_adds": [3.42, 0.56, 0.29, 0.59, 0.0, 1.76, 0.22, 0.01, 2.2, 0.16, 0.89, 0.04, 0.24, 0.94, 0.06, 0.03, 0.11, 0.0, 0.25, 0.0, 0.44, 0.04, 1.15, 0.08, 0.0, 0.15, 0.01, 0.01, 0.19, 0.1, 0.14, 0.37, 0.27, 0.35, 0.0, 0.08, 0.04, 0.03, 0.3, 0.17, 0.09], "other_optical_frequencies_cm-1": [50, 73, 85, 92, 94, 110, 112, 116, 117, 128, 129, 134, 139, 155, 158, 160, 163, 165, 194, 196, 199, 217, 230, 244, 252, 256, 280, 283, 299, 319, 323, 359, 372, 373, 378, 389, 389, 414, 426, 426, 438, 439, 442, 453, 467, 506, 523, 542, 548, 572, 577, 582, 635, 638, 670, 680, 691, 838], "highest_polar_longitudinal_frequency_cm-1": 848}, "ground_state": {"method": "r²SCAN+U", "program": "dft", "energy_above_hull_meV_per_atom": 4, "magnetic_order": "antiferromagnetic"}, "notes_on_the_results": {"notes": ["Of the 15.8 that the ions add to the mean permittivity, 3.42 comes from the vibration at 68 cm⁻¹ (kinetic energy 76% Sr and 15% O), 2.20 from that at 162 cm⁻¹ (45% Sr, 39% O and 16% Mn) and 1.76 from that at 116 cm⁻¹ (69% Sr, 17% O and 14% Mn). The polar vibrations' mean frequency, weighted by what each adds and taken over inverse squares, is 113 cm⁻¹.", "The lowest optical vibration's kinetic energy is 52% O, 28% Sr and 21% Mn, and the highest one's 92% O.", "The structure's symmetry forbids piezoelectricity.", "For comparison, the crystal was relaxed again and calculated wholly in PBEsol, with a U of 3.9 eV on Mn. Its volume there is 1.3% smaller. That gives a mean electronic permittivity of 5.35 and a static one of 21.9, with the lowest vibration at 42 cm⁻¹. That relaxation, and any run in PBEsol with phonons or Berry phases, count in this record's times, but not in its values.", "The remaining notes are on the crystal's structure and ground state.", "In rougher runs, whose k-points may differ, another magnetic order has nearly the lowest one's energy, and a gap in r²SCAN+U that is about 0.5 eV narrower."]}, "run_times": {"this_property": ["r²SCAN+U finite-difference Γ-point phonons with their ground state (34 atoms, 48 k-points, spin-polarised): 62 min on 16 vCPUs (AMD EPYC).", "r²SCAN+U single point with Berry-phase polarisation, 32 runs (34 atoms, 108 k-points, spin-polarised): 4.0 to 11 min each on 16 vCPUs (AMD EPYC), summing to 3.8 h.", "HSE06 single point (34 atoms, 12 k-points, spin-polarised): 71 s on 16 vCPUs (AMD EPYC).", "HSE06 DFPT permittivity and Born charges with their ground state (34 atoms, 12 k-points, spin-polarised): 33 min on 32 vCPUs (AMD EPYC).", "PBEsol+U single point (34 atoms, 24 k-points, spin-polarised): 33 s on 4 vCPUs (AMD EPYC).", "PBEsol+U single point (34 atoms, 120 k-points, spin-polarised): 33 s on 16 vCPUs (AMD EPYC).", "PBEsol+U relaxation (34 atoms, 24 k-points, spin-polarised, 6 steps): 21 s on 16 vCPUs (AMD EPYC).", "PBEsol+U single point with band energies, 2 runs (34 atoms, 120 k-points, spin-polarised): 41 s (bands at 32 k-points) and 45 s (bands at 64 k-points) on 16 vCPUs (AMD EPYC).", "PBEsol+U DFPT Γ-point phonons, permittivity and Born charges with their ground state (34 atoms, 48 k-points, 192-point k-mesh for the field's response in a reduced basis, spin-polarised): 81 min on 32 vCPUs (AMD EPYC).", "Together these used 139 vCPU-hours."]}}